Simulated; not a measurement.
{"formula": "Ba2YGaTe5", "space_group": "Cmc2_1", "property": "point defect", "of": {"defect": "Te vacancy", "site": ["Te", "4a", 0, 0.4984, 0.9207]}, "method": {"name": "DD-RSH-CAM supercell at one k-point, with the atoms held where r²SCAN+rVV10 left them after a search in PBEsol, and corrected for its size", "program": "VASP 6.6.1, with our DFT code for the band gap and the permittivities, and pydefect 0.10.1 for the correction", "known_error": "Seven anion vacancies' levels were 0.2 eV from measured ones on average."}, "notes": ["Only the nearest neighbours are listed, so longer bonds may be left out.", "The remaining notes are on the crystal's structure and ground state.", "Without spin–orbit coupling, a narrow gap in r²SCAN+rVV10 of a compound of Sb, Te, Hg or Tl can be too wide as well as too narrow.", "With spin–orbit coupling a gap in r²SCAN+rVV10 is usually too narrow, so it needn't be nearer the real one than the gap without."], "caution": "Some of these results are doubtful; see the notes after them.", "structure": {"cell": {"a": 4.467, "b": 20.16, "c": 14.149}, "sites": [["Ba", "4a", 0, 0.1215, 0], ["Ba", "4a", 0, 0.1268, 0.3612], ["Y", "4a", 0, 0.204, 0.6625], ["Ga", "4a", 0, 0.4405, 0.2609], ["Te", "4a", 0, 0.0439, 0.653], ["Te", "4a", 0, 0.2969, 0.0175], ["Te", "4a", 0, 0.3126, 0.3168], ["Te", "4a", 0, 0.3518, 0.6795], ["Te", "4a", 0, 0.4984, 0.9207]], "relaxed_in": "r²SCAN+rVV10", "starting_structure": "a measured one from the Crystallography Open Database"}, "values": {"host_band_gap_eV": 1.35, "stable_charges": [2, 0], "further_charges_may_be_stable": true, "transition_levels": [{"charges": "+2/0", "above_valence_band_eV": 0.59, "below_conduction_band_eV": 0.76}]}, "ground_state": {"method": "r²SCAN+rVV10", "program": "our DFT code", "energy_above_hull_meV_per_atom": 0, "magnetic_order": "none"}, "notes_on_the_results": {"notes": ["Charges from +2 to 0 were calculated, in a supercell of 54 atoms whose images lie 12.1 Å apart. There, at one mean-value k-point, away from Γ, VASP relaxed eight defect structures with PBEsol, and then, with r²SCAN+rVV10, the best at each charge that the defect held. A relaxation stops, often at its first step in the second functional, once it is predicted to gain under 4 meV more in the first or 8 meV in the second, and that gain is counted. One that runs out of steps may have up to 50 meV left. The size correction (after Kumagai and Oba) uses a static permittivity of 13.4 to 14.4 by axis. Of three sites it is on the one that is lowest at a charge of +2, by 0.18 and 0.47 eV in PBEsol. Its other charges were started only there, and on another site its levels may differ. Of the five sites that Te has, only three were calculated.", "VASP then ran DD-RSH-CAM on three of the defect's structures and on the perfect cell, with the atoms held. Those are the states that were stable in r²SCAN or might become so, and the hybrid hasn't tested any other charge. The valence-band top is the perfect cell's highest level, moved by r²SCAN's step from its k-point to the true top, and the gap of 1.3 eV is DD-RSH-CAM's by our DFT code. These values leave out spin–orbit coupling, which narrows the ground state's gap by 0.23 eV. DD-RSH-CAM's share of exact exchange falls from 100% at short range to 13% at long range, which is the inverse of the crystal's electronic permittivity, and is half way between at 0.4 Å.", "As the Fermi level rises through the gap, the defect's charge goes from +2 to 0. (+2/0) lies 0.59 eV above the valence-band top and 0.76 eV below the conduction-band bottom. It takes more than one electron at once (negative U), and there the charge +1 lies 0.18 eV higher. No negative state was found to be stable in the gap.", "Counting from the valence-band top, the study from r²SCAN+rVV10's energies, in HSE06's gap of 1.1 eV, has (+2/0) at 0.36 eV. That puts (+2/0) 0.72 eV below HSE06's conduction-band bottom.", "At a charge of +2, one Ga atom nearby moves 1.3 Å away from the site, and then has 4 Te at 2.61 to 2.89 Å. At a charge of 0, its nearest Ga (at first 2.58 Å away) moves about 0.65 Å inwards.", "No run was made at a negative charge, since the search stops where PBEsol shows no level of the defect's own for more electrons, so such a state isn't ruled out."]}, "run_times": {"this_property": ["Our DFT code, r²SCAN DFPT permittivity and Born charges with their ground state (18 atoms, 81 k-points, further k-points of its own for the field's response): 3.2 min on 16 vCPUs (AMD EPYC).", "Our DFT code, RPA@r²SCAN dielectric matrix at one q-point with its ground state (18 atoms, 3 k-points, 2,658 empty bands, 100 eV screening cutoff): 8.6 min on 16 vCPUs (Intel Xeon).", "Our DFT code, DD-RSH-CAM single point (18 atoms, 24 k-points): 4.0 min on 32 vCPUs (AMD EPYC).", "Our DFT code, DD-RSH-CAM's screened stand-in single point with band energies (18 atoms, 24 k-points, bands at 1 k-point): 5.2 min on 32 vCPUs (AMD EPYC).", "Our DFT code, r²SCAN single point (18 atoms, 20 k-points): 29 s on 4 vCPUs (AMD EPYC).", "Our DFT code, r²SCAN single point (18 atoms, 81 k-points): 22 s on 16 vCPUs (AMD EPYC).", "Our DFT code, r²SCAN single point with band energies, 2 runs (18 atoms, 40 k-points): 23 s (bands at 16 k-points) and 54 s (bands at 66 k-points) on 16 vCPUs (AMD EPYC).", "Our DFT code, r²SCAN single point with band energies (18 atoms, 40 k-points, bands at 4 k-points): 37 s on 4 vCPUs (AMD EPYC 9R45).", "Our DFT code, HSE06 single point with band energies (18 atoms, 24 k-points, bands at 1 k-point): 4.0 min on 32 vCPUs (AMD EPYC).", "Our DFT code, r²SCAN DFPT Γ-point phonons, permittivity and Born charges with their ground state (18 atoms, 81 k-points, further k-points of its own for the field's response): 16 s on one H100 GPU.", "pydefect, finite-size charge corrections, 10 runs: 2 to 3 s each on 4 vCPUs, summing to 25 s.", "Its runs, timed or not, include those on the perfect crystal, and the semilocal search for the defect's structures."]}}